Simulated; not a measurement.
{"formula": "SnMoO2", "space_group": "P2/c", "property": "Mössbauer parameters", "of": {"nucleus": "119Sn"}, "method": {"name": "r²SCAN+rVV10", "program": "our DFT code", "known_error": "In our tests its isomer shifts missed 27 measured ones by 0.12 mm/s on average, and its splittings were typically a quarter off, and too large for tin(II)."}, "notes": ["Those differ slightly, which adds to the error of any difference between the runs, and can by itself fail a check.", "The parameters are for atoms at rest. Velocities are for the γ ray of 23.87 keV. They are calculated without the U, on the structure and in the magnetic order that r²SCAN+U+rVV10 gave. The splitting has the sign of eQVzz, for the excited level's tabulated quadrupole moment Q of −132 mb (Stone, IAEA, INDC(NDS)-0833, 2021).", "The hyperfine field rests on the calculated magnetic order, leaves out its orbital and dipolar parts, and isn't given as a value. At Sb in Pd₂MnSb it was 15% too large (Phys. Rev. C 13, OSTI 7362589).", "The isomer shift is against CaSnO₃ or SnO₂, from the density at the nucleus by a straight line that is fitted to the measured shifts of 27 sites. How well it ranks similar crystals hasn't been tested.", "Spin–orbit coupling is left out, which can move the gradients at and beside Sn. In our tests it moved some heavy elements' by next to nothing, and Bi's in Bi₂Se₃ by over half.", "The gradients are those of the magnetic state, whose order, uneven filling of the orbitals or slight distortion can give a site a gradient or an asymmetry that the structure's symmetry forbids.", "The remaining notes are on the crystal's structure and ground state.", "In r²SCAN+U, our DFT code puts Mo₂O₃, of which our lists have no measured sample, 0.2 eV per Mo below a mixture of Mo and MoO₂, with the metal at its fitted energy. VASP, whose U acts on other orbitals, puts it 0.1 eV above. So the energy of a reaction in which trivalent Mo changes its valence is unsure by a few tenths of an eV per Mo, which can bear on the energy above the hull.", "r²SCAN+U+rVV10 can choose the wrong magnetic order, or give one to a crystal that really has none."], "caution": "The crystal's structure or ground state is in some doubt; see the notes after the results.", "structure": {"cell": {"a": 6.972, "b": 3.18, "c": 5.63, "beta": 106.07}, "sites": [["Sn", "2e", 0, 0.2299, 0.25], ["Mo", "2f", 0.5, 0.7373, 0.25], ["O", "4g", 0.3407, 0.2366, 0.3658]], "relaxed_in": "r²SCAN+U+rVV10 (U = 2.7 eV on Mo)", "starting_structure": "a calculated one from the Alexandria database"}, "values": {"sites": {"Sn": {"isomer_shift_mm_per_s": 2.8, "quadrupole_splitting_mm_per_s": -1.32, "Vzz_1e21_V_per_m2": 16.0, "asymmetry": 0.07, "Vzz_axis": "towards a neighbouring O", "contact_hyperfine_field_T": null}}}, "ground_state": {"method": "r²SCAN+U+rVV10", "program": "our DFT code", "energy_above_hull_meV_per_atom": 67, "magnetic_order": "antiferromagnetic"}, "notes_on_the_results": {"notes": ["At Sn the calculation gives a contact hyperfine field of size 2.3 T.", "By Löwdin's projections, Sn's valence shell holds 1.57 s and 1.96 p electrons, of which the p orbital along the axis of Vzz holds 0.43 electrons, and the two across it 0.77 each on average. These counts move charge from anions to cations, so they compare only between sites with like neighbours, and to about 0.03 electron. In our tests such counts followed large changes of a gradient, but not always those of about 10%. In a few test crystals an s electron was worth about +3.6 mm/s of shift, and a p electron −0.4.", "The remaining notes are on the crystal's structure and ground state.", "The crystal's relaxation began in space group P3m1 with 4 atoms in the primitive cell, and didn't keep that symmetry.", "The electrons with a U may settle in several states, and this is the lowest that a search found in this cell.", "The crystal comes out as a metal with its U, which suits insulators: a U favours moments, and an order of charges or orbitals that would open a gap can be missed.", "A U works against bonds between atoms of Mo or W, and favours moments in their place: in our tests with r²SCAN, it removed the pairs of MoO₂'s measured structure, and took the real La₂Mo₂O₇ from 9 to 67 meV per atom above the hull. Here such atoms have moments and lie near enough to bond, so those moments, the structure and any gap may be false, and the crystal may seem more stable than it is."]}, "run_times": {"this_property": ["Our DFT code, r²SCAN+rVV10 single point, 2 runs (16 atoms, spin-polarised): 24 s (36 k-points) and 69 s (384 k-points) on 16 vCPUs (AMD EPYC).", "Our DFT code, r²SCAN+rVV10 single point (16 atoms, 384 k-points, spin-polarised): 30 s on 16 vCPUs (AMD EPYC).", "Our DFT code, r²SCAN+rVV10 single point with electric field gradients, 2 runs (16 atoms, spin-polarised): 57 s (384 k-points) and 95 s (756 k-points) on 16 vCPUs (AMD EPYC).", "Together these used 73 vCPU-minutes."]}}